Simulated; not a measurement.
{"formula": "AgAl5", "space_group": "P-3m1", "property": "relaxed structure and formation energy", "method": {"name": "r²SCAN", "program": "dft", "known_error": "On alloys and other crystals with few anions or none in our tests, it missed measured formation enthalpies by 0.05 eV per atom and volumes by 1.5% on average. Its competing phases and elements may have used one too. Put on one zero, their energies agreed within 0.13 meV per atom in nine of ten, but about one magnetic run in fifty ended in another state."}, "notes": ["A learned potential took the relaxation's first steps, and DFT finished it. No distortion of lower symmetry was looked for, except any that an order of spins or orbitals brings, so the crystal may be unstable against one.", "The hull is built from a list of measured and predicted phases of these elements, in the same method. Most of those were relaxed by a learned potential and then loosely by DFT, which in a few left the potential's cell as it was.", "In our tests the cohesive energies of 22 transition metals missed by 0.4 eV per atom on average, and a compound carries its elements' errors in proportion.", "The states at the Fermi level are averaged over about 0.1 eV.", "A label such as Al1 counts that element's sites, in the structure's order.", "The formation energy is relative to fcc Ag and fcc Al.", "Our list of phases has no other structure of this formula, so none was compared."], "values": {"formation_energy_eV_per_atom": 0.001, "energy_above_hull_meV_per_atom": 15, "cohesive_energy_eV_per_atom": 3.47, "band_gap_eV": 0.0, "states_at_fermi_level_per_eV_per_atom": 0.36, "unenhanced_sommerfeld_coefficient_mJ_per_K2_per_mol_of_atoms": 0.86, "density_g_per_cm3": 4.16, "volume_Å3_per_atom": 16.15, "magnetic_order": "none", "dimensions_of_bonding": 3, "is_polar": false, "nearest_neighbours_Å": {"Al–Al": 2.8, "Ag–Al": 2.81}, "neighbours": {"Ag": "6 Al at 2.81 Å and 6 Ag at 2.86 Å [cuboctahedron]", "Al1": "12 Al (6 at 2.82 and 6 at 2.86 Å) [cuboctahedron]", "Al2": "9 Al (3 at 2.80 and 6 at 2.86 Å) and 3 Ag at 2.81 Å [cuboctahedron]", "Al3": "12 Al (3 at 2.80, 3 at 2.82 and 6 at 2.86 Å) [cuboctahedron]"}, "lowest_mixture_of_other_formulas": [{"formula": "Al", "share_of_atoms": 0.667}, {"formula": "AgAl", "space_group": "Pmmn", "share_of_atoms": 0.333, "formation_energy_eV_per_atom": -0.043, "structure_is_from": "Alexandria"}], "energy_above_that_mixture_meV_per_atom": 15}, "structure": {"cell": {"a": 2.865, "c": 13.634}, "sites": [["Ag", "1a", 0, 0, 0], ["Al", "1b", 0, 0, 0.5], ["Al", "2d", "1/3", "2/3", 0.1669], ["Al", "2d", "1/3", "2/3", 0.6672]], "relaxed_in": "r²SCAN", "before_relaxation": {"source": "a calculated one from the Alexandria database", "space_group": "P-3m1", "cell": {"a": 2.871, "c": 14.06}, "sites": [["Ag", "1a", 0, 0, 0], ["Al", "1b", 0, 0, 0.5], ["Al", "2d", "1/3", "2/3", 0.1652], ["Al", "2d", "1/3", "2/3", 0.6684]]}}, "notes_on_the_results": {"notes": ["The relaxed crystal is itself among the listed phases, one from Alexandria.", "No moments survive from a start with parallel spins."]}, "run_times": {"relaxation_and_ground_state": ["The learned potential PET-MAD, first guess at the structure, which DFT may not use (6 atoms): 12 s on 4 vCPUs (AMD EPYC).", "r²SCAN single point, 4 runs (6 atoms): from 4 s (432 k-points, light settings) to 7 s (972 k-points) on 4 vCPUs (AMD EPYC), summing to 21 s.", "r²SCAN relaxation (6 atoms, 441 k-points, 5 steps): 8 s on 4 vCPUs (AMD EPYC).", "r²SCAN single point with band energies (6 atoms, 576 k-points, bands at 231 k-points): 8 s on 4 vCPUs (AMD EPYC).", "Together these used 3.3 vCPU-minutes."]}}